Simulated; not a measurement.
{"formula": "CuSO4", "space_group": "Pnma", "property": "relaxed structure and ground state", "method": {"name": "vdW-DF2", "program": "VASP 6.6.1", "in_general": "The crystal is relaxed with density functional theory in VASP, a plane-wave PAW code, using vdW-DF2, a nonlocal van der Waals functional, with spin. DFT starts from a learned potential's guess (PET-MAD or PET-OMat) where that lies near the starting structure, and from the starting structure too where the guess goes far. A few collinear magnetic orders are tried wherever a moment survives, and the relaxation keeps the starting symmetry unless such an order lowers it. All this is at 0 K, for perfectly ordered crystals, without zero-point energy, spin–orbit coupling or a Hubbard U. VASP gives the energies, forces and stresses, and our own optimiser moves the atoms and the cell, with the stress corrected for the finite cutoff."}, "caution": "Some of these results are doubtful; see the notes after them.", "values": {"volume_Å3_per_atom": 12.36, "density_g_per_cm3": 3.57, "formation_energy_eV_per_atom": -1.069, "band_gap_eV": 0.47, "least_direct_gap_eV": 0.6, "magnetic_order": "antiferromagnetic", "net_spin_moment_μB_per_formula_unit": 0.0, "largest_atomic_spin_moment_μB": 0.58}, "structure": {"cell": {"a": 8.613, "b": 6.858, "c": 5.021}, "sites": [["Cu", "4a", 0, 0, 0], ["S", "4c", 0.1836, 0.25, 0.4464], ["O", "4c", 0.1345, 0.25, 0.7277], ["O", "4c", 0.366, 0.25, 0.4277], ["O", "8d", 0.1335, 0.0662, 0.3089]], "relaxed_in": "vdW-DF2", "starting_structure": "a measured one from the Crystallography Open Database", "before_relaxation": {"space_group": "Pnma", "cell": {"a": 8.409, "b": 6.709, "c": 4.833}, "sites": [["Cu", "4a", 0, 0, 0], ["S", "4c", 0.1836, 0.25, 0.4498], ["O", "4c", 0.1293, 0.25, 0.7353], ["O", "4c", 0.3646, 0.25, 0.4385], ["O", "8d", 0.1328, 0.0674, 0.3083]]}}, "measured": ["Measured at an unlisted temperature: a = 8.409 Å, b = 6.709 Å and c = 4.833 Å (Wildner and Giester, Mineralogy and Petrology, 1988; COD 9009830). The relaxed volume is 8.8% larger. In the measured cell, the relaxed fractional coordinates put every atom within 0.06 Å of its measured place."], "notes_on_the_results": {"notes": ["Relaxed CuSO₄: space group Pnma, 24 atoms in the primitive cell, 12.36 Å³ per atom, 3.57 g/cm³", "Neighbours: Cu has 6 O (2 at 1.98, 2 at 2.10 and 2 at 2.48 Å) [CuO₆ octahedron, uneven bonds, angles 78 to 102°]. S has 4 O (1 at 1.47, 2 at 1.50 and 1 at 1.57 Å). O1 has 1 S at 1.47 Å and 2 Cu at 2.48 Å. O2 has 1 S at 1.57 Å and 2 Cu at 2.10 Å. O3 has 1 S at 1.50 Å and 1 Cu at 1.98 Å (S–O–Cu 136°). The shortest Cu–Cu distance is 3.43 Å.", "Formation energy: −1.069 eV per atom, from fcc Cu (space group Fm-3m), orthorhombic S₈ (space group Fddd) and O₂ molecules.", "Magnetism: antiferromagnetic, with no net moment. Spins are opposed in all of the Cu–Cu pairs at 3.43 Å. The spins form alternating (010) layers, 3.4 Å apart. The moments within atomic spheres, whose radii are about 0.4 of each atom's shortest bond and so grow with it, are Cu ±0.58 μB.", "This is the lowest state found from 13 collinear starts. On the structure relaxed from parallel spins, rougher runs with fewer k-points give the states these energies in meV per Cu, by the share of Cu–Cu pairs that are opposed: all at 3.42 Å, 2/3 at 5.00 Å and none at 6.84 Å, −28; this order (all at 3.42 Å, none at 5.00 Å and none at 6.84 Å), −28; all at 3.42 Å, 1/3 at 5.00 Å and none at 6.84 Å, −26; half at 3.42 Å, 2/3 at 5.00 Å and all at 6.84 Å, −19.1; parallel, 0. With each relaxed and with the full k-points, this state lies 30 meV per Cu below parallel spins. The order that is lowest in the list has no final run to set against this one, so the pattern of the opposed spins is in doubt. The list leaves out further states, from −22 up. In the list, the state at 0 is a metal.", "Band gap (vdW-DF2): 0.47 eV, indirect, from a point near k = (0.03, 0.1, 0.44) to the zone-boundary point k = (0, 0.5, 0). The least direct gap is 0.60 eV, at a point near k = (0.25, 0.25, 0). Here k is in the reciprocal axes of the conventional cell."], "on_the_method": {"caveats": ["The order that is lowest in the list has no final run to set against this one, so the pattern of the opposed spins is in doubt."]}}, "run_times": {"this_calculation": ["VASP, vdW-DF2 single point, 20 runs: from 47 s (24 atoms, 54 k-points, spin-polarised, light settings) to 10 min (48 atoms, 30 k-points, spin-polarised, light settings) on 32 vCPUs, summing to 64 min.", "The learned potential PET-OMat, finite-difference Hessian to precondition DFT's relaxation, 2 runs (24 atoms): 11 to 13 s each on 4 vCPUs (AMD EPYC).", "VASP, vdW-DF2 relaxation, 2 runs (24 atoms, spin-polarised): 4.9 min (36 k-points, 4 steps) and 15 min (72 k-points, 6 steps) on 32 vCPUs (AMD EPYC).", "VASP, vdW-DF2 single point with band energies (24 atoms, 72 k-points, bands at 249 k-points, spin-polarised): 16 min on 32 vCPUs (AMD EPYC).", "Together these used 53 vCPU-hours."]}}